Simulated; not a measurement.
{"formula": "Rb3AuF7", "space_group": "P4/mbm", "property": "Bader charges", "method": {"name": "r²SCAN, with Bader's analysis of the density", "program": "our DFT code", "known_error": "In our tests on over 100 crystals, our DFT code's and VASP's mean charges of an element differed by 0.01 e in the median, and by about 0.3 e at most, in perchlorates, where our DFT code's match a calculation with all the electrons."}, "notes": ["Sites are numbered by element in the order of the structure's list, and are given only where an element's atoms differ by 0.05 e or more.", "A Bader charge is not an oxidation state: in a salt it's usually smaller, and in an alloy it also counts how the atoms share the space.", "Our own script averages the atoms' charges, and gives any maximum of the density on a bond between two like atoms of a non-metal or metalloid to those atoms.", "The values leave out spin–orbit coupling.", "The remaining notes are on the crystal's structure and ground state.", "r²SCAN can choose the wrong magnetic order, or give one to a crystal that really has none."], "caution": "The crystal's structure or ground state is in some doubt; see the notes after the results.", "structure": {"cell": {"a": 8.059, "c": 6.205}, "sites": [["Rb", "2a", 0, 0, 0], ["Rb", "4h", 0.1831, 0.6831, 0.5], ["Au", "2d", 0, 0.5, 0], ["F", "2b", 0, 0, 0.5], ["F", "4g", 0.168, 0.668, 0], ["F", "8k", 0.3783, 0.8783, 0.2424]], "relaxed_in": "r²SCAN", "starting_structure": "a calculated one from the Alexandria database"}, "values": {"mean_charges_e": {"Rb": 0.92, "Au": 1.87, "F": -0.66}, "charges_of_unlike_sites_e": {"F1": -0.89, "F2": -0.58, "F3": -0.64}, "mean_basin_volumes_Å3": {"Rb": 25.8, "Au": 12.8, "F": 15.9}}, "ground_state": {"method": "r²SCAN", "program": "our DFT code", "energy_above_hull_meV_per_atom": 23, "magnetic_order": "antiferromagnetic"}, "notes_on_the_results": {"notes": ["The remaining notes are on the crystal's structure and ground state.", "Without a U, the gap in r²SCAN of a compound with moments on an open d shell can be several times too narrow."]}, "run_times": {"this_property": ["Our DFT code, r²SCAN single point with Bader charges (44 atoms, 75 k-points, spin-polarised): 40 s on 16 vCPUs (Intel Xeon)."]}}